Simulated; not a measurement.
{"formula": "C7H11N3O", "space_group": "P2_1/m", "property": "effective masses", "method": {"name": "r²SCAN+rVV10 without spin–orbit coupling or phonons, as the bare bands' conductivity masses, averaged over each edge's carriers at 300 K", "program": "The DFT code and BoltzTraP2 26.3.1"}, "notes": ["A carrier's mass is the harmonic mean over directions.", "The distance to the next band is the least at one k-point, among the states within 0.1 eV of the edge.", "Values are capped at 50 mₑ. A heavier mass is only rough, and the interpolation's noise can make it far too light.", "Coordinates of k are in the reciprocal axes of the conventional cell.", "The remaining notes are on the crystal's structure and ground state.", "In a crystal of molecules, the gap in r²SCAN+rVV10 was typically 35 to 45% narrower than by G₀W₀ in our tests."], "values": {"electron_mass_mₑ": 4.0, "electron_masses_by_direction_mₑ": {"at 7° from c": 2.4, "along b": 3.9, "at 7° from the normal to the bc plane": 13}, "electron_density_of_states_mass_mₑ": 7.5, "effective_density_of_conduction_states_at_300_K_per_cm3": 5.1e+20, "conduction_bottom_at": "near k = (0, 0.27, 0)", "distance_to_the_next_conduction_band_eV": 0.0, "hole_mass_mₑ": 11, "hole_masses_by_direction_mₑ": {"along b": 4.2, "at 9° from [101]": "over 50", "along [10−1]": "over 50"}, "hole_density_of_states_mass_mₑ": 12, "effective_density_of_valence_states_at_300_K_per_cm3": 1.1e+21, "valence_top_at": "zone-boundary point k = (0.5, 0, 0)", "distance_to_the_next_valence_band_eV": 0.0}, "structure": {"cell": {"a": 7.537, "b": 6.16, "c": 8.507, "beta": 106.72}, "sites": [["C", "2e", 0.0014, 0.25, 0.1328], ["C", "2e", 0.1865, 0.25, 0.5744], ["C", "2e", 0.28, 0.25, 0.0257], ["C", "2e", 0.276, 0.25, 0.3175], ["C", "2e", 0.4885, 0.25, 0.092], ["C", "2e", 0.6941, 0.25, 0.6499], ["C", "2e", 0.9743, 0.25, 0.2846], ["H", "2e", 0.0547, 0.25, 0.603], ["H", "2e", 0.4248, 0.25, 0.3765], ["H", "2e", 0.548, 0.25, -0.0106], ["H", "2e", 0.8516, 0.25, 0.3263], ["H", "2e", 0.9048, 0.25, 0.0108], ["H", "4f", 0.2306, 0.1064, 0.9505], ["H", "4f", 0.2656, 0.1041, 0.6219], ["H", "4f", 0.4636, 0.6063, 0.8327], ["O", "2e", 0.6912, 0.25, 0.792], ["N", "2e", 0.1469, 0.25, 0.3966], ["N", "2e", 0.1901, 0.25, 0.157], ["N", "2e", 0.6964, 0.25, 0.5106]], "relaxed_in": "r²SCAN+rVV10", "starting_structure": "a measured one from the Crystallography Open Database"}, "ground_state": {"method": "r²SCAN+rVV10", "program": "dft", "energy_above_hull_meV_per_atom": 182, "magnetic_order": "none"}, "notes_on_the_results": {"notes": ["Holes, whose edge lies at the zone-boundary point k = (0.5, 0, 0): 4.23 mₑ along b, 53 at 9° from [101] and 110 along [10−1], with a harmonic mean of 11.3. Their density-of-states mass, with all bands and valleys, is 12.4 mₑ. At the edge's own wavevector, the next band lies 0.10 eV lower. Among the states within 0.1 eV of the edge, that vertical distance falls to zero.", "The remaining notes are on the crystal's structure and ground state.", "Its volume ends 5% smaller than in the measured structure from which it began. The calculation leaves out thermal and zero-point expansion."], "on_the_method": {"known_error": "We have no test on crystals of molecules or on bands as narrow as its electrons' and holes', whose masses depend strongly on the functional, and whose real carriers often hop as small polarons."}}, "run_times": {"this_property": ["r²SCAN+rVV10 single point with band energies, 7 runs (44 atoms, 24 k-points): from 6 s (bands at 2 k-points) to 23 s (bands at 320 k-points) on 16 vCPUs (AMD EPYC), summing to 1.8 min.", "BoltzTraP2, band interpolation and Boltzmann transport (44 atoms, 7 bands, 641 irreducible k-points): 28 s on 4 vCPUs (AMD EPYC).", "Together these used 31 vCPU-minutes."]}}